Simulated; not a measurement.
{"formula": "BaSr9Ca4", "space_group": "P6_3/mmc", "property": "magnetic ground state among collinear orders", "method": {"name": "r²SCAN", "program": "dft", "known_error": "On metals with no moment on V to Ni or in an f shell in our tests, it told rightly whether a magnet has a net moment or is an antiferromagnet in 4 of 7, gave moments to 7 of 18 that have no magnetic order, and made weak magnets' moments several times too large. Its competing phases and elements may have used any of our builds. Put on one zero, their energies agreed within 0.13 meV per atom in nine of ten, but about one magnetic run in fifty ended in another state."}, "notes": ["The moments are spins alone, and a site's is that within a sphere whose radius is about 0.4 of its atom's shortest bond.", "A label such as Sr1 counts that element's sites, in the structure's order.", "r²SCAN can give a metal moments that are too large, or that the real one lacks, and can choose the wrong order."], "caution": "Some of these results are doubtful; see the notes after them.", "values": {"magnetic_order": "antiferromagnetic", "kind_of_order_is_decided_in_this_method": true, "net_moment_μB_per_formula_unit": 0.0}, "structure": {"cell": {"a": 11.996, "c": 12.166}, "sites": [["Ba", "2c", "1/3", "2/3", 0.25], ["Sr", "6h", 0.5422, 0.0844, 0.25], ["Sr", "12k", 0.1971, 0.3942, 0.0467], ["Ca", "2a", 0, 0, 0], ["Ca", "6h", 0.8918, 0.7836, 0.25]], "relaxed_in": "r²SCAN", "starting_structure": "a calculated one from the Alexandria database"}, "ground_state": {"method": "r²SCAN", "program": "dft", "energy_above_hull_meV_per_atom": 73}, "notes_on_the_results": {"notes": ["By their coarse meshes of k-points, the list's energies can be several meV off.", "Spins are opposed in all of the Ba–Ba pairs at 9.22 Å and in none at 12.00 Å. The spins form alternating (001) layers, 6.1 Å apart. With its spins parallel, the net moment is 3.50 μB per formula unit, which counts the spin outside the spheres too.", "This is the lowest state found from six collinear starts. The list's distances and energies, per Ba, are from rougher runs with fewer k-points, on the structure relaxed from parallel spins. With the two compared states relaxed and with the full k-points, this state lies 54 meV per Ba below parallel spins. The list leaves out further states, from +113 up."]}}